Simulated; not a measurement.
{"formula": "Y2Ni4IrAs3", "space_group": "P-4m2", "property": "Mössbauer parameters", "of": {"nucleus": "193Ir"}, "method": {"name": "r²SCAN", "program": "dft", "known_error": "These runs use's own PAW data, which differ from the ground state's."}, "notes": ["Spin–orbit coupling is left out, which can move the gradients at and beside Ir. In our tests it moved some heavy elements' by next to nothing, and Bi's in Bi₂Se₃ by over half.", "The line was fitted to shifts from −2.26 to +0.26 mm/s, so one outside that range may be further off."], "structure": {"cell": {"a": 3.964, "c": 9.977}, "sites": [["Y", "2g", 0, 0.5, 0.2478], ["Ni", "1a", 0, 0, 0], ["Ni", "1b", 0.5, 0.5, 0], ["Ni", "2g", 0, 0.5, 0.643], ["Ir", "1c", 0.5, 0.5, 0.5], ["As", "1d", 0, 0, 0.5], ["As", "2g", 0, 0.5, 0.8712]], "relaxed_in": "r²SCAN", "starting_structure": "a calculated one from the Alexandria database"}, "values": {"sites": {"Ir": {"isomer_shift_mm_per_s": 0.35, "quadrupole_splitting_mm_per_s": -1.63, "Vzz_1e21_V_per_m2": -10.6, "asymmetry": 0, "Vzz_axis": "along c"}}}, "ground_state": {"method": "r²SCAN", "program": "dft", "energy_above_hull_meV_per_atom": 113, "magnetic_order": "none"}, "notes_on_the_results": {"notes": ["The parameters are for atoms at rest. Velocities are for the γ ray of 73 keV. The splitting has the sign of eQVzz, for the ground level's tabulated quadrupole moment Q of +751 mb (Stone, IAEA, INDC(NDS)-0833, 2021).", "By Löwdin's projections in the DFT code, Ir's d orbitals hold 8.18 electrons, and dxy + dx²−y² − (dxz + dyz)/2 − dz² is −0.06, with z along the axis of Vzz. These counts move charge from anions to cations, so they compare only between sites with like neighbours, and to about 0.03 electron. A positive imbalance makes Vzz more positive, but uneven p orbitals, which aren't counted, often outweigh it.", "The isomer shift is against Ir metal, from the density at the nucleus by a straight line that is fitted to the measured shifts of 7 sites. So few sites make the known error itself unsure, and five of them are complex ions, which we calculated in salts of our own choice."]}, "run_times": {"this_property": ["r²SCAN single point with electric field gradients (10 atoms, 2,560 k-points): 1.8 min on 4 vCPUs (Intel Xeon).", "r²SCAN single point with electric field gradients on a coarser k-mesh as a check (10 atoms, 1,152 k-points): 51 s on 4 vCPUs (Intel Xeon).", "r²SCAN single point (10 atoms, 588 k-points): 2.4 min on 4 vCPUs (Intel Xeon).", "Together these used 20 vCPU-minutes."]}}